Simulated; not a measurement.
{"subject": "Segregation of Ti to the coincidence interface of Mo(110) with N-terminated WC-type TaN(0001)", "series": ["Guests at the coincidence interface of Mo(110) with N-terminated WC-type TaN(0001), in which the guest changes", "Ti at the interfaces of Mo (bcc), in which the other material or the faces that meet changes"], "method": "Plane-wave PAW r²SCAN, at a cutoff of 510 eV, with no spin–orbit coupling, zero-point energy or entropy. The periodic cell has 187 sites and one guest for every 1.05 nm² of the interface, 7.7 Å from its images. Its size is fixed, and its second interface, whose atoms are held, is 12.6 Å away across the Mo. The learned potential PET-MAD proposed forms at the interface from 44 starts. r²SCAN relaxed 8 of those forms, mostly the likeliest to be lowest. The perfect crystal, in a cell of 128 sites, was searched likewise. The starts had the guest both on sites and in holes, and an atom that it replaces goes to the perfect crystal. A guest beside a vacancy wasn't tried, and a large one may lie lower there. Nor was it tried on the sites of the TaN or inside that, where it may lie lower. Relaxations ran to 0.015 eV/Å, looser than the program's default, on 3 k-points with a Gaussian smearing of 0.25 eV. Each energy is a single point on 24 k-points, at a smearing of 0.15 eV, with a search for lower electronic states, extrapolated to no smearing. In those the program solves a few k-points and interpolates to the rest, which isn't its default, and the search's trials take a coarser mesh. The other cells' meshes are about as dense. The other methods are such single points on r²SCAN's lowest structures, scaled to their own volume of Mo: PBEsol (480 eV, lengths × 0.9932) and RPBE (480 eV, lengths × 1.008). Neighbours are an element's atoms up to 1.25 times as far as its nearest. A segregation energy is a form's energy less that of the guest's lowest form in the perfect crystal, so a negative one means that the interface binds it. Whether the guest would dissolve or precipitate isn't tested.", "known_errors": "In our tests on 6 cases at interfaces, twice the area moved the lowest segregation energy by 0.04 eV on average (8% of the mean size, and at most 0.11 eV), and the change in the work of separation by 0.07 eV on average (8% of the mean size, and at most 0.18 eV). Harder searches on other potentials found a form over 0.05 eV lower, in the bulk or at the interface, in none of 20 random cases, and on the faces in 4 of 20. None of those tests had a compound wire or SiO2. ", "lab_check": "Too few measurements could be compared to pass or fail our segregation energies at interfaces. Against the only one, a loosely measured enthalpy at Al's interface with Al₂O₃, r²SCAN bound the guest too weakly, by 57% of the measured size.", "clean_interface": {"method": "r²SCAN", "surface_cells_of_wire_and_partner": [15, 14], "angle_between_their_shortest_lattice_vectors_deg": 0.4, "wire_strain_percent": 0, "partner_principal_strains_percent": [1.4, -0.7], "wire_thickness_A": 12.6, "partner_thickness_A": 10.1, "wire_atoms_in_a_full_layer": 15, "wire_atoms_added_at_the_interface": -1, "wires_outer_layers": [{"atoms": 14, "spacing_from_the_partners_first_layer_A": 1.42}], "pairs_across_the_interface": {"Mo-N": {"shortest_A": 2.14, "within_2.7_A": {"pairs_per_nm2": 39.9, "mean_A": 2.22}}, "Mo-Ta": {"shortest_A": 2.81, "within_3.89_A": {"pairs_per_nm2": 13.3, "mean_A": 2.83}}}, "work_of_separation_J_m2": 5.68, "parted_face": "The faces keep the interface's own arrangement or number of atoms, so they aren't both perfect.", "work_of_adhesion_against_a_perfect_face_J_m2": 5.22, "work_of_parting_one_layer_within_the_wire_J_m2": 5.94, "found_by": "learned potentials' searches over translations and the number of the wire's atoms, with the lowest forms relaxed in r²SCAN. The orientation and termination were chosen, and the interface was kept sharp."}, "in_the_perfect_crystal": [{"form": "in place of Mo", "r²SCAN": {"site_without_the_guest": {"neighbours": "14 Mo at a mean 2.91 Å", "Voronoi_volume_A3": 15.6}, "guest_to_neighbours_A": {"Mo": [2.74, 2.74, 2.74, 2.74, 2.74, 2.74, 2.74, 2.74, 3.14, 3.14, 3.14, 3.14, 3.14, 3.14]}, "guest_Voronoi_volume_A3": 15.8, "largest_move_of_the_host_A": 0.01, "guest_Bader_charge_e": 1.21}}], "at_the_interface": [{"form": "in place of Mo, 0.7 Å from the plane", "such_places_per_nm2": 0.95, "r²SCAN": {"site_without_the_guest": {"neighbours": "3 N at a mean 2.21 Å, 9 Mo at a mean 2.93 Å and 1 Ta at a mean 2.82 Å", "Voronoi_volume_A3": 13.8}, "guest_to_neighbours_A": {"N": [2.1, 2.16, 2.25], "Mo": [2.68, 2.85, 2.98, 2.98, 3.0, 3.01, 3.01, 3.04, 3.06], "Ta": [2.77]}, "guest_Voronoi_volume_A3": 13.8, "largest_move_of_the_host_A": 0.09, "guest_Bader_charge_e": 1.52, "segregation_energy_eV": -1.04}}, {"form": "in place of Mo, 0.7 Å from the plane", "such_places_per_nm2": 0.95, "r²SCAN": {"site_without_the_guest": {"neighbours": "3 N at a mean 2.22 Å, 9 Mo at a mean 2.91 Å and 1 Ta at a mean 2.84 Å", "Voronoi_volume_A3": 13.7}, "guest_to_neighbours_A": {"N": [2.12, 2.16, 2.26], "Mo": [2.67, 2.91, 2.93, 2.93, 2.96, 2.98, 3.02, 3.04, 3.07], "Ta": [2.78]}, "guest_Voronoi_volume_A3": 13.7, "largest_move_of_the_host_A": 0.06, "guest_Bader_charge_e": 1.52, "segregation_energy_eV": -1.02}}, {"form": "in place of Mo, 0.7 Å from the plane", "such_places_per_nm2": 0.95, "r²SCAN": {"site_without_the_guest": {"neighbours": "3 N at a mean 2.21 Å, 9 Mo at a mean 2.94 Å and 1 Ta at a mean 2.81 Å", "Voronoi_volume_A3": 13.9}, "guest_to_neighbours_A": {"N": [2.1, 2.17, 2.23], "Mo": [2.69, 2.82, 2.89, 2.97, 3.01, 3.05, 3.06, 3.08, 3.16], "Ta": [2.76]}, "guest_Voronoi_volume_A3": 13.9, "largest_move_of_the_host_A": 0.12, "guest_Bader_charge_e": 1.52, "segregation_energy_eV": -1.01}}, {"form": "in place of Mo, 0.7 Å from the plane", "such_places_per_nm2": 0.95, "r²SCAN": {"site_without_the_guest": {"neighbours": "3 N at a mean 2.22 Å, 10 Mo at a mean 2.94 Å and 1 Ta at a mean 2.84 Å", "Voronoi_volume_A3": 13.5}, "guest_to_neighbours_A": {"N": [2.13, 2.16, 2.24], "Mo": [2.68, 2.85, 2.87, 2.93, 2.96, 2.96, 2.99, 3.05, 3.15, 3.3], "Ta": [2.78]}, "guest_Voronoi_volume_A3": 13.5, "largest_move_of_the_host_A": 0.06, "guest_Bader_charge_e": 1.5, "segregation_energy_eV": -0.96}}, {"form": "in place of Mo, 0.7 Å from the plane", "such_places_per_nm2": 0.95, "r²SCAN": {"site_without_the_guest": {"neighbours": "3 N at a mean 2.22 Å, 8 Mo at a mean 2.90 Å and 1 Ta at a mean 2.82 Å", "Voronoi_volume_A3": 14.0}, "guest_to_neighbours_A": {"N": [2.11, 2.18, 2.21], "Mo": [2.71, 2.82, 2.82, 2.95, 3.04, 3.05, 3.08, 3.08, 3.29], "Ta": [2.76]}, "guest_Voronoi_volume_A3": 14.0, "largest_move_of_the_host_A": 0.16, "guest_Bader_charge_e": 1.51, "segregation_energy_eV": -0.92}}, {"form": "in place of Mo, 0.7 Å from the plane", "such_places_per_nm2": 0.95, "r²SCAN": {"site_without_the_guest": {"neighbours": "3 N at a mean 2.22 Å, 10 Mo at a mean 2.94 Å and 1 Ta at a mean 2.84 Å", "Voronoi_volume_A3": 13.5}, "guest_to_neighbours_A": {"N": [2.15, 2.16, 2.21], "Mo": [2.7, 2.81, 2.84, 2.9, 2.94, 2.96, 3.05, 3.06, 3.22, 3.25], "Ta": [2.78]}, "guest_Voronoi_volume_A3": 13.5, "largest_move_of_the_host_A": 0.04, "guest_Bader_charge_e": 1.5, "segregation_energy_eV": -0.9}}, {"form": "in place of Mo, 0.7 Å from the plane (the tightest site)", "such_places_per_nm2": 0.95, "r²SCAN": {"site_without_the_guest": {"neighbours": "3 N at a mean 2.22 Å, 10 Mo at a mean 2.95 Å and 1 Ta at a mean 2.83 Å", "Voronoi_volume_A3": 13.5}, "guest_to_neighbours_A": {"N": [2.16, 2.18, 2.19], "Mo": [2.75, 2.76, 2.83, 2.89, 2.91, 2.97, 3.04, 3.06, 3.17, 3.32], "Ta": [2.78]}, "guest_Voronoi_volume_A3": 13.5, "largest_move_of_the_host_A": 0.05, "guest_Bader_charge_e": 1.49, "segregation_energy_eV": -0.78}}, {"form": "in place of Mo, 3.0 Å from the plane (the roomiest site)", "such_places_per_nm2": 0.95, "r²SCAN": {"site_without_the_guest": {"neighbours": "13 Mo at a mean 2.92 Å", "Voronoi_volume_A3": 16.3}, "guest_to_neighbours_A": {"Mo": [2.71, 2.71, 2.73, 2.74, 2.75, 2.75, 2.8, 2.85, 3.12, 3.14, 3.18, 3.25, 3.37]}, "guest_Voronoi_volume_A3": 16.4, "largest_move_of_the_host_A": 0.06, "guest_Bader_charge_e": 1.19, "segregation_energy_eV": 0.18}}], "lowest_form": {"segregation_energy_eV": {"r²SCAN": -1.04, "PBEsol": -0.86, "RPBE": -0.91}, "agreement": "The methods agree on the sign. In r²SCAN, PBEsol and RPBE the interface binds the guest. They span 0.18 eV, or 17% of the largest."}, "cohesion": {"method": "The cell is parted between its two materials by 13 Å of vacuum, with a dipole correction, and relaxed. The change in the work of separation is the guest's energy on the faces less that in its lowest form at the interface (Rice and Wang's measure), so a positive one strengthens it and a negative one embrittles it. This is ideal brittle parting, with no plasticity, and it matters only as far as the guest gathers there. r²SCAN relaxed 11 of the potential's forms on the faces. Some places that would also draw an added Mo atom out of the perfect crystal aren't counted for an added guest. The two materials stay joined at the cell's second interface.", "lab_check": "This sort missed its lab check, of the sign of a guest's effect on adhesion. With the guest in the lowest form that counted on either face, r²SCAN (in some cases r²SCAN+rVV10) had the right sign in 12 of 13 cases where it lowers a measured adhesion, and in 6 of 11 where it raises one (3 of 11 before we found values on oxides' faces unsound, and stopped counting them). With the guest kept on the wire's face those were 9 of 13 and 9 of 11. Most of the measurements are loose, and a bare face can be far more reactive than a real one.", "doubts": ["Some of these results are doubtful; see the notes after them."], "with_the_guest_on_the_face_of_the_wire": {"form": "in place of Mo, in the outermost plane of the face of Mo", "r²SCAN": {"site_without_the_guest": {"neighbours": "9 Mo at a mean 2.86 Å"}, "guest_to_neighbours_A": {"Mo": [2.69, 2.74, 2.78, 2.8, 2.81, 3.08, 3.09, 3.1, 3.16]}, "largest_move_of_the_host_A": 0.1, "guest_Bader_charge_e": 1.07, "change_in_work_function_eV": -0.01, "segregation_energy_eV": -0.16}, "change_in_work_of_separation_eV_per_guest": {"r²SCAN": 0.88, "PBEsol": 0.7, "RPBE": 0.77}}, "with_the_guest_on_the_face_of_the_other_material": {"form": "added, 1.0 Å beyond the outermost plane of the face of TaN", "r²SCAN": {"guest_to_neighbours_A": {"N": [1.86, 1.86, 1.86]}, "largest_move_of_the_host_A": 0.2, "guest_Bader_charge_e": 1.83, "change_in_work_function_eV": -1.68}}, "notes_on_the_results": {"doubts": ["So its faces are metastable, and the value of a guest that disturbs them is unsure by up to about 1.5 eV."]}}, "structure": {"about": "The lowest form at the interface, relaxed in r²SCAN, in Å, from the guest outwards. The interface is normal to z.", "cell": [[0.0, 7.718, 0.0], [-13.643, 0.0, 0.0], [0.611, 1.803, 22.695]], "atoms": "Ti 0.00 0.00 0.00; N 1.29 -0.95 1.36; N -1.65 -0.37 1.34; N 0.31 1.77 1.35; Mo 1.06 0.86 -2.30; Ta -0.03 0.17 2.77; Mo -1.93 -2.10 -0.05; Mo -1.67 0.74 -2.36; Mo -0.97 2.82 -0.04; Mo 2.96 -0.44 -0.06; Mo 1.00 -2.83 -0.09; Mo 1.99 2.26 -0.06; Mo -0.76 -1.75 -2.37; Mo -2.94 0.84 -0.04; Mo 1.97 -1.74 -2.27; N -0.67 -3.17 1.34; N 3.25 1.28 1.38; N -2.66 2.45 1.38; Ta 0.96 -2.58 2.76; Ta -1.98 -2.00 2.77; Ta 2.90 -0.37 2.78; Ta -2.96 0.76 2.78; Ta 1.93 2.38 2.78; Mo 0.14 3.43 -2.33; Ta -1.00 2.93 2.77; Mo 3.80 0.75 -2.25; N 1.28 -0.92 4.21; N -1.65 -0.35 4.22; N 2.29 -3.71 1.38; Mo 0.14 -0.53 -4.57; N 0.31 1.84 4.21; N -3.64 -2.49 1.40; Mo -3.52 -1.92 -2.32; N 4.22 -1.45 1.39; Mo -2.60 3.24 -2.33; N -4.60 0.28 1.40; Mo 2.89 3.37 -2.26; Mo 3.91 -3.14 -0.04; Mo -4.42 0.63 -2.34; Mo -0.77 2.04 -4.58; Mo -4.90 -1.32 -0.02; Mo 4.88 1.89 -0.03; N -0.67 -3.12 4.21; Mo -2.59 -0.56 -4.60; Mo 1.95 2.04 -4.52; Mo -3.92 3.64 -0.02; Mo 2.86 -0.54 -4.52; N 3.23 1.30 4.23; N -2.63 2.41 4.23; Mo 4.73 -1.87 -2.26; Mo 1.05 -3.10 -4.55; Ta -0.02 0.19 5.65; Ta 3.88 -3.10 2.80; Mo -1.68 -3.12 -4.58; Ta -4.91 -1.41 2.81; Mo 5.84 -0.81 -0.03; Ta 4.85 1.87 2.81; Ta -3.93 3.54 2.80; Mo -5.87 1.45 -0.03; Mo -3.49 2.00 -4.58; N -3.60 -2.54 4.24; N 4.20 -1.44 4.25; N -4.58 0.23 4.25; N 2.25 4.05 4.22; Ta 0.95 -2.56 5.65; Ta -1.97 -2.01 5.65; N 6.16 0.82 1.40; Ta 2.90 -0.34 5.67; Ta -2.95 0.75 5.67; N 5.20 3.54 1.40; Ta 1.93 2.41 5.66; Ta -1.00 2.95 5.65; N -5.56 3.05 1.40; Ta 5.82 -0.87 2.81; Mo -5.31 3.19 -2.34; Mo 3.76 -3.12 -4.50; Ta -5.88 1.35 2.81; Mo 4.68 2.01 -4.50; Mo 5.63 3.23 -2.27; Mo 1.04 0.75 -6.78; Mo -6.22 -1.95 -2.32; N -6.52 -1.92 1.40; Mo 6.53 0.63 -2.29; Mo -5.31 -0.59 -4.54; Mo -1.67 0.77 -6.81; Mo -4.39 -3.15 -4.55; Mo -0.77 -1.81 -6.81; Mo 5.59 -0.57 -4.51; N 1.27 -0.90 7.09; Mo 1.94 -1.83 -6.76; N -1.64 -0.36 7.08; N 0.30 1.84 7.08; N 6.15 0.78 4.26; Ta 3.87 -3.09 5.69; N 5.18 3.53 4.26; N -5.55 2.99 4.26; Ta -4.90 -1.44 5.70; Mo 6.81 -3.53 -0.03; Ta 4.85 1.88 5.70; Mo 3.76 0.71 -6.73; Ta -3.92 3.52 5.68; N -0.66 -3.12 7.08; Mo -3.49 -1.81 -6.79; N -2.61 2.40 7.09; N 3.22 1.33 7.12; Mo -6.22 1.98 -4.53; Mo 2.86 3.30 -6.74; N -6.53 -1.97 4.27; Mo 0.14 -4.39 -6.79; Mo -4.40 0.74 -6.78; Ta 6.79 -3.61 2.81; Ta 5.82 -0.88 5.72; Ta -5.88 1.32 5.71; N -3.59 -2.55 7.10; Mo 4.67 -1.86 -6.71; N 4.19 -1.42 7.14; N -4.57 0.21 7.12; N 2.24 4.07 7.10; Mo -2.58 -4.37 -6.81; Mo 6.51 -3.16 -4.52; Ta -0.03 0.18 8.53; Ta 0.93 -2.56 8.53; Ta -1.94 -2.03 8.53; Ta 2.86 -0.30 8.55; Ta -2.91 0.73 8.55; Ta -0.98 2.93 8.52; Ta 1.90 2.43 8.54; Mo 0.16 -0.55 -9.06; Mo -5.30 3.29 -6.75; Mo 5.60 3.27 -6.70; Mo -0.75 2.05 -9.07; Mo -6.22 -1.87 -6.74; Mo 6.52 0.70 -6.72; Mo -2.57 -0.50 -9.07; Mo 1.98 1.95 -9.03; Mo 2.88 -0.65 -8.99; N 6.14 0.78 7.17; N 5.16 3.54 7.15; N -5.55 2.97 7.13; Mo 1.06 -3.16 -9.04; Mo -1.65 -3.08 -9.06; Ta 6.79 4.08 5.72; Ta 3.83 -3.04 8.57; N -6.52 -1.98 7.16; Mo -3.48 2.07 -9.05; Ta -4.86 -1.45 8.59; Ta -3.87 3.50 8.56; Ta 4.82 1.92 8.61; N -1.61 -0.42 9.91; N 1.23 -0.91 9.94; N 0.29 1.81 9.94; Mo 3.76 -3.25 -8.91; Mo 4.66 1.91 -8.94; N -2.55 2.39 9.84; Ta 5.81 -0.86 8.65; Mo -5.34 -0.53 -9.02; Ta -5.85 1.31 8.61; N 3.13 1.38 9.95; Mo -4.42 -3.08 -9.05; Mo 5.58 -0.63 -8.92; N -3.51 -2.56 9.83; N -4.47 0.21 9.85; N 4.07 -1.33 9.96; N -0.65 4.54 9.93; N 2.19 4.09 9.96; Mo -6.24 2.02 -8.94; Mo 1.21 0.62 -11.30; Mo -0.67 -1.73 -11.31; Mo -1.61 0.93 -11.31; Mo 6.49 -3.17 -8.91; N -5.43 2.95 9.84; Mo 2.09 -2.04 -11.29; Ta 6.81 4.08 8.63; N 5.05 3.64 9.97; N 6.09 0.85 10.03; Mo -3.53 -1.69 -11.19; Mo 3.96 0.36 -11.22; N -6.44 -2.00 9.91; Mo -4.38 0.88 -11.16; Mo 0.27 -4.42 -11.31; Mo 4.69 -2.18 -11.08; Mo -2.57 -4.18 -11.29; Mo 3.04 -4.70 -11.27; Mo -6.29 -1.82 -11.21; Mo -5.30 -4.33 -11.15; Mo -7.03 0.76 -11.14; Mo 5.67 -4.57 -11.13"}, "run_times": ["relaxations with the learned potential PET-MAD, which propose the guest's sites, 3 runs (128 to 187 atoms): 99 to 264 s each on 16 vCPUs (AMD EPYC, Intel Xeon).", "r²SCAN relaxation, 14 runs (128 to 187 atoms): 151 to 1,897 s each on 8 vCPUs (AMD EPYC, Intel Xeon).", "r²SCAN single point, with a search for lower electronic states, in the DFT code, 3 runs (128 to 187 atoms): 35 to 198 s each on one H200.", "r²SCAN single point, with a search for lower electronic states, in the DFT code, 9 runs (128 to 187 atoms): 604 to 2,341 s each on 16 vCPUs (AMD EPYC, Intel Xeon).", "PBEsol stresses of the perfect crystal, for its lattice, in the DFT code (1 atoms): 5 s on 16 vCPUs (AMD EPYC).", "PBEsol single point, with a search for lower electronic states, in the DFT code, 3 runs (128 to 187 atoms): 28 to 43 s each on one H200.", "PBEsol single point, with a search for lower electronic states, in the DFT code (128 atoms): 269 s on 16 vCPUs (AMD EPYC).", "RPBE stresses of the perfect crystal, for its lattice, in the DFT code (1 atoms): 4 s on 16 vCPUs (AMD EPYC).", "RPBE single point, with a search for lower electronic states, in the DFT code, 3 runs (128 to 187 atoms): 30 to 50 s each on one H200.", "RPBE single point, with a search for lower electronic states, in the DFT code (128 atoms): 164 s on 16 vCPUs (AMD EPYC).", "PBEsol single point, with a search for lower electronic states, in the DFT code, 5 runs (187 to 188 atoms): 36 to 55 s each on one H100.", "RPBE single point, with a search for lower electronic states, in the DFT code, 5 runs (187 to 188 atoms): 38 to 68 s each on one H100.", "r²SCAN relaxation (187 atoms): 22 s on one H200.", "r²SCAN relaxation, 15 runs (187 to 188 atoms): 20 to 42 s each on one H100.", "r²SCAN single point, with a search for lower electronic states, in the DFT code, 4 runs (187 to 188 atoms): 183 to 241 s each on one H100."]}